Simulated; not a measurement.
{"formula": "Ho2Te5", "space_group": "Cmcm", "property": "optical response and colour of a metal", "method": {"name": "r²SCAN+rVV10", "program": "our DFT code", "known_error": "In our tests on 21 metals, its reflectance near 633 nm missed the measured one by 4 percentage points in the median, but by 19 to 28 in copper, TiN and AuAl₂, and in an earlier test by 38 in VN."}, "notes": ["The spectrum is that of independent particles, without local fields or spin–orbit coupling. The free electrons' damping isn't calculated, but taken as 0.1 eV. The transitions between bands are smeared by 0.1 eV, and their lifetimes, which would smooth peaks and dips, are left out.", "The lowest plasmon is taken as the first energy at which ε₁ rises through zero with an ε₂ under 2, or under 5 if that zero is sharp. The strongest peak of energy loss can lie far higher.", "The remaining notes are on the crystal's structure and ground state.", "Ho is calculated as trivalent, with its 4f electrons held in the core, so their moment and levels are left out. Its PAW file is pslibrary's, regenerated with an added f projector that was set by agreement with VASP.", "The ground state's values with spin–orbit coupling are our DFT code's without it, plus the changes that VASP finds in r²SCAN, since our DFT code can't add it with our PAW files that hold 4f electrons in the core."], "values": {"unscreened_plasma_energy_of_free_electrons_eV": 5.68, "least_unscreened_plasma_energy_over_polarisations_eV": 0.14, "polarisation_of_plasmon_and_onset": "along a", "lowest_plasmon_eV": 2.31, "interband_onset_eV": null, "width_of_clear_window_above_plasmon_eV": 0.0, "reflectance_percent": {"450 nm": 32, "550 nm": 32, "633 nm": 55, "650 nm": 57}, "permittivity_at_633_nm": {"ε1": 0.02, "ε2": 3.3}, "dip_in_reflectance": {"wavelength_nm": 510, "reflectance_percent": 24}, "interband_ε2": {"0.5 eV": 22, "0.75 eV": 16, "1 eV": 7.2, "1.25 eV": 5.0, "1.5 eV": 4.0, "2 eV": 2.9, "3 eV": 8.2, "5 eV": 11}, "colour_CIELAB": {"L*": 67, "a*": 22, "b*": 7, "C*": 23}, "sunlight_absorbed_by_an_opaque_piece_percent": 45, "daylight_through_a_10_nm_film_percent": 59, "width_of_hyperbolic_range_eV": 1.78, "absorption_of_a_small_sphere_in_water_um2_per_um3": {"400 to 700 nm": 20, "700 to 1350 nm": 3.2}, "mean_interband_ε2_from_800_to_2500_nm": 11}, "structure": {"cell": {"a": 4.349, "b": 43.189, "c": 4.331}, "sites": [["Ho", "4c", 0, 0.0991, 0.25], ["Ho", "4c", 0, 0.3072, 0.25], ["Te", "4c", 0, 0.1732, 0.25], ["Te", "4c", 0, 0.379, 0.25], ["Te", "4c", 0, 0.543, 0.25], ["Te", "4c", 0, 0.7502, 0.25], ["Te", "4c", 0, 0.9571, 0.25]], "relaxed_in": "r²SCAN+rVV10", "starting_structure": "a calculated one from the Materials Project"}, "ground_state": {"method": "r²SCAN+rVV10", "program": "our DFT code", "energy_above_hull_meV_per_atom": 15, "magnetic_order_without_4f_moments": "none"}, "notes_on_the_results": {"notes": ["A reflectance is a flat surface's at normal incidence, and the colour is that of its mirror reflection in daylight. They and ε are means over polarisations. The film is free-standing, and the sunlight is AM1.5G. The sphere is far smaller than the wavelength, and a value for a range is a mean over photon energy. The dip is the lowest clear local minimum from 390 to 750 nm, and its place is only rough.", "The crystal is so anisotropic that the film is calculated from the whole tensor of ε, and not from its mean. The film's value is the daylight that passes through flat grains which are much wider than the wavelength, averaged over all their orientations, for unpolarised light that falls face on. A single crystal 10 nm thick would pass 53 to 67%, depending on its orientation. A film whose grains are far smaller than its thickness would pass 59%, by Bruggeman's effective medium. We haven't tested either model of the grains against a measured film, and grains of a size between them can give a value outside both.", "The free electrons' plasma energy is 5.68 eV (7.0 along a, 0.1 along b and 6.9 along c). The plasmon is given for light polarised along a, where the crystal conducts best. With the transitions between bands, the lowest plasmon lies at 2.31 eV, where that polarisation's ε₁ rises through zero and ε₂, with the free electrons' part, is 3.4. With such a loss a zero counts only if its width is under a fifth of its energy, and this one's width is 0.43 eV. By axis, the lowest plasmons are: 2.31 eV along a, none under 8 eV along b and 2.30 eV along c.", "Up to 8 eV, the mean ε₂ of the transitions between bands has local peaks of 28 at 0.6 eV and 14 at 4.4 eV. For light polarised along a, the ε₂ of the transitions between bands is already over 1 at 0.3 eV, the lowest energy that is looked at, so no onset is given. It is over 1 at the plasmon, so no clear window, in which it would stay under 1, opens there.", "At 633 nm, by axis, ε is −5.8 + 3.9i along a, 12 + 2.2i along b and −5.7 + 3.8i along c. Depending on the polarisation, it reflects 68% along a, 30% along b and 68% along c, a contrast of 37 points by the unrounded values.", "Between 0.5 and 5 eV, a small sphere of it in water absorbs with its most prominent peak at 2.11 eV, where its cross-section for each volume is 43 μm² per μm³ and ε is −3.1 + 3.5i for the polarisation that absorbs most. The sphere's plasmon needs ε₁ near −3.5 and a small ε₂.", "From 0.3 eV, the lowest energy that is looked at, to 2.08 eV the crystal is hyperbolic: ε₁ is negative for one polarisation and positive for another, and in both larger in size than ε₂. The loss matters least at 1.00 eV, where ε is −47 + 15i along a, 11 + 1.1i along b and −47 + 15i along c. Its upper end is set by the negative ε₁, and just beyond it ε is −3.5 + 3.6i along a.", "Local fields would change ε most for light polarised perpendicular to its layers. The 4f electrons of Ho are held in the core, so every transition from or to them is missing."]}, "run_times": {"this_property": ["Our DFT code, r²SCAN+rVV10 single point with independent-particle optics (14 atoms, 180 k-points, 236 bands, k·p interpolation between the k-points): 2.2 min on 16 vCPUs (AMD EPYC)."]}}